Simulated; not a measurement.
{"formula": "Pt13B2", "space_group": "P-1", "property": "relaxed structure and formation energy", "method": {"name": "r²SCAN", "program": "our DFT code", "known_error": "On alloys and other crystals with few anions or none in our tests, it missed measured formation enthalpies by 0.05 eV per atom and volumes by 1.5% on average. Its competing phases and elements may have used any of our builds. Put on one zero, their energies agreed within 0.13 meV per atom in nine of ten, but about one magnetic run in fifty ended in another state."}, "notes": ["A learned potential took the relaxation's first steps, and DFT finished it. No distortion of lower symmetry was looked for, except any that an order of spins or orbitals brings, so the crystal may be unstable against one.", "The values with spin–orbit coupling rest on a further run, with no atom moved. All the others leave it out. In our tests on six compounds, our DFT code and VASP differed by 0.01 eV per atom on average in the coupling's effect on the formation energy.", "The hull is built from a list of measured and predicted phases of these elements, in the same method. Most of those were relaxed by a learned potential and then loosely by DFT, which in a few left the potential's cell as it was.", "In our tests the cohesive energies of 22 transition metals missed by 0.4 eV per atom on average, and a compound carries its elements' errors in proportion.", "The states at the Fermi level are averaged over about 0.1 eV.", "A label such as Pt1 counts that element's sites, in the structure's order.", "The formation energy is relative to fcc Pt and α-rhombohedral B.", "Our list of phases has no other structure of this formula, so none was compared."], "structure": {"cell": {"a": 5.322, "b": 6.13, "c": 7.285, "alpha": 98.58, "beta": 94.05, "gamma": 102.51}, "sites": [["Pt", "1a", 0, 0, 0], ["Pt", "2i", 0.0785, 0.387, 0.8464], ["Pt", "2i", 0.1582, 0.7664, 0.6915], ["Pt", "2i", 0.2313, 0.1557, 0.5479], ["Pt", "2i", 0.3063, 0.5478, 0.3854], ["Pt", "2i", 0.3868, 0.9184, 0.2307], ["Pt", "2i", 0.4695, 0.3115, 0.072], ["B", "2i", 0.2182, 0.2006, 0.2669]], "relaxed_in": "r²SCAN", "before_relaxation": {"source": "a calculated one from the Alexandria database", "space_group": "P-1", "cell": {"a": 5.205, "b": 5.592, "c": 8.213, "alpha": 103.62, "beta": 95.52, "gamma": 94.77}, "sites": [["Pt", "1a", 0, 0, 0], ["Pt", "2i", 0.0837, 0.3843, 0.8456], ["Pt", "2i", 0.1643, 0.7725, 0.6969], ["Pt", "2i", 0.2327, 0.1476, 0.5312], ["Pt", "2i", 0.2963, 0.5626, 0.3971], ["Pt", "2i", 0.4075, 0.8824, 0.2133], ["Pt", "2i", 0.4517, 0.3243, 0.0898], ["B", "2i", 0.2197, 0.1924, 0.2649]]}}, "values": {"formation_energy_eV_per_atom": -0.103, "energy_above_hull_meV_per_atom": 24, "cohesive_energy_eV_per_atom": 5.85, "band_gap_eV": 0.0, "states_at_fermi_level_per_eV_per_atom": 0.57, "unenhanced_sommerfeld_coefficient_mJ_per_K2_per_mol_of_atoms": 1.35, "density_g_per_cm3": 18.62, "volume_Å3_per_atom": 15.21, "magnetic_order": "none", "formation_energy_with_spin_orbit_eV_per_atom": -0.075, "band_gap_with_spin_orbit_eV": 0.0, "states_at_fermi_level_with_spin_orbit_per_eV_per_atom": 0.62, "dimensions_of_bonding": 3, "is_polar": false, "nearest_neighbours_Å": {"Pt–B": 2.1, "Pt–Pt": 2.65}, "neighbours": {"Pt1": "2 B at 2.23 Å (180° apart) and 8 Pt (4 at 2.74 and 4 at 2.76 Å)", "Pt2": "8 Pt at 2.67 to 2.74 Å [hexagonal bipyramid]", "Pt3, Pt4, Pt5, Pt6 and Pt7": "1 B at 2.10 to 2.11 Å and 8 Pt at 2.65 to 2.82 Å", "B": "6 Pt (3 at 2.10, 2 at 2.11 and 1 at 2.23 Å) [BPt₆ trigonal prism]"}, "lowest_mixture_of_other_formulas": [{"formula": "Pt3B", "space_group": "P222_1", "share_of_atoms": 0.533, "formation_energy_eV_per_atom": -0.238, "structure_is_by_analogy": true}, {"formula": "Pt", "share_of_atoms": 0.467}], "energy_above_that_mixture_meV_per_atom": 24}, "notes_on_the_results": {"notes": ["No lower state came from starting with parallel spins."]}, "run_times": {"relaxation_and_ground_state": ["The learned potential PET-MAD, first guess at the structure, which DFT may not use (15 atoms): 18 s on 4 vCPUs (Intel Xeon).", "Our DFT code, r²SCAN single point (15 atoms, 48 k-points, spin-polarised): 21 s on 4 vCPUs (Intel Xeon 6975P-C).", "Our DFT code, r²SCAN single point, 4 runs (15 atoms): from 7 s (160 k-points, light settings) to 29 s (420 k-points) on 16 vCPUs (AMD EPYC), summing to 67 s.", "Our DFT code, r²SCAN relaxation, 2 runs (15 atoms): 30 s (192 k-points, 8 steps) and 74 s (420 k-points, 5 steps) on 16 vCPUs (AMD EPYC).", "Our DFT code, r²SCAN relaxation (15 atoms, 168 k-points, 5 steps): 4 s on one H100 GPU.", "Our DFT code, r²SCAN single point with band energies (15 atoms, 210 k-points, bands at 557 k-points): 81 s on 4 vCPUs (AMD EPYC 9R45).", "Our DFT code, r²SCAN single point with density of states (15 atoms, 96 k-points, 768-point k-mesh for the density of states): 64 s on 4 vCPUs (Intel Xeon Platinum 8488C).", "Our DFT code, r²SCAN+SOC single point with density of states (15 atoms, 96 k-points, 768-point k-mesh for the density of states): 5 s on one H100 GPU.", "Together these used 58 vCPU-minutes and 9 s of an H100."]}}